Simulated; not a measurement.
{"material": "Hf0.5Zr0.5O2 with Ba on 3.12% of the cation sites and compensating vacancies on 1.56% of the O sites, as a (111) film at +1% biaxial strain", "series": ["Hf0.5Zr0.5O2 with 1 X on cation sites and 1 anion vacancy, in a cell of 32 formula units, as a (111) film at +1% strain: the element X changes", "Hf0.5Zr0.5O2 with 1 Ba on cation sites and 1 anion vacancy, in a cell of 32 formula units, as a (111) film: the strain changes", "Fluorite oxides with 1 Ba on cation sites and 1 anion vacancy, in a cell of 32 formula units, as a (111) film at +1% strain: the host changes"], "method": "Plane-wave PAW DFT in our DFT code, with static nuclei, in a neutral periodic cell of 32 formula units, Zr16Hf15BaO63. Structures were searched with the learned potential PET-MAD, which also proposed the steps, and relaxed on r²SCAN+rVV10's forces at the k-point (¼, ¼, ¼). Values in r²SCAN, PBEsol and LDA are each relaxed again in that functional, on its own lattice, and HSE06's are single points on the r²SCAN+rVV10 structures. Energies, gaps and charges are taken on four k-points that include Γ, after a search for lower electronic states, which also tries spin in the main method, and in the others if the gap is narrow. A gap is between the last filled and the first empty level there, a defect's included. The smooth cutoff is centred at 570 eV, or 510 eV in HSE06. The film is a bulk cell with no surfaces, whose plane is held at this strain from the same composition's stress-free polar phase (positive is tensile). It can stretch and shear out of that plane. The polar phase's long axis is a, its polar and spacer layers alternate along b, and its polar axis is c. Space groups are those of the pure oxides. The starting state was tested for a plateau by relaxing its atoms further, towards 0.001 eV/Å, and then its cell if they moved, and any fall of over 0.5 meV per formula unit was kept. The reversed states and any minimum on a route weren't tested so. The cations are in one fixed quasi-random arrangement. Coordinations are Hoppe's effective ones, with their weighted bond lengths. The dopants' and vacancies' sites aren't searched again in the reversed state, so it can differ in energy. Uniform reversal is a climbing elastic band on which the rows of anions along c are held in step, as is the ions' net shift along a and b. The atoms are otherwise free. A barrier is its top over the starting state. That top wasn't tested for a second unstable direction, so a lower way may lie beside it. The polarisation is half the charge that a reversal moves along c, by Berry phases. Those phases, and the images' and the reversed state's energies, are at (¼, ¼, ¼). The steepest slope is the field along c at which the band's own path would run downhill throughout. Nothing is relaxed in a field, so it only estimates the intrinsic coercive field. Real films switch by nuclei and moving walls, at lower fields. The free path holds no atoms, and its barrier depends on the cell's size. It was searched with PET-MAD, on which its way between the saddles rests. The other methods have only the saddle that is highest in the main one.", "known_errors": ["The checks against measurements give mean differences, for r²SCAN+rVV10 unless another method is named. Our marks were set beforehand. A value's is in brackets, and changes between compositions or stresses have to be within 50% of their size, with 80% going the right way.", "The polarisation by the tetragonal route, against spontaneous ones inferred from Y-doped HfO2 films: 12% off on 3 values (mark 20%). This met our marks.", "That polarisation, against √3 times the remanent one of (111) HfO2 films with Ce, Y or Zr: 2.1 times as large on 5 values (mark 20%); the changes are 46% off; 2 of 2 go the right way. This missed our marks. A remanent value counts only the part of a film that is polar and switches.", "The steepest slope of a uniform reversal's energy against its polarisation, on the route where it's least, against the coercive fields along c of (111) HfO2 films with Ce, Y or Zr: 7.7 times as large on 5 values (mark 50%). This missed our marks. Films switch by nuclei and moving walls.", "Barriers have no measured values. Other dopants weren't checked, nor the effects of vacancies or strain.", "VASP's r²SCAN+rVV10 differs by 4% on 22 barriers (of 74 meV per formula unit on average).", "In undoped crystals, on 24 barriers (of 106 meV per formula unit on average), the differences from the RPA are 5% for r²SCAN+rVV10, 7% for r²SCAN, 5% for PBEsol, 9% for LDA and 12% for HSE06.", "The free path is searched twice, the second time harder, and the lower sound one is kept. ", "Our DFT code warns that the Berry phases' mesh is coarse, but 2×2×4 k-points changed 15 polarisations by 0.3% at most.", "Another quasi-random arrangement of the dopants changed 48 uniform barriers by 11% on average, and 37 meV per formula unit at most."], "doubts": ["Some of these results are doubtful; see the notes after them."], "starting_state": {"r²SCAN+rVV10": {"a_b_c_A": [5.294, 5.065, 5.104], "angles_deg": [90.7, 90.8, 90.7], "volume_per_cation_site_A3": 34.21, "by_element": {"Ba": {"coordination": 7.0, "bond_A": 2.604, "bader_charge_e": 1.53}, "Hf": {"coordination": 6.6, "bond_A": 2.134, "bader_charge_e": 2.73}, "Zr": {"coordination": 6.6, "bond_A": 2.148, "bader_charge_e": 2.68}, "O": {"coordination": 3.3, "bond_A": 2.141, "bader_charge_e": -1.36}}, "mean_anion_shifts_from_fluorite_A": {"tetragonal_along_a": 0.356, "polar_along_c": 0.28, "antipolar_along_c": 0.278}, "mean_stress_in_the_plane_GPa": 3.3}, "gap_eV": {"r²SCAN+rVV10": 4.3, "HSE06": 5.39}}, "uniform_reversal": {"by the tetragonal structure": {"motion": "The threefold oxygens go back through their fluorite sites, and the same layers end polar.", "no_band_to_a_reversed_state": "In r²SCAN+rVV10 the reversed state distorted past our own limits for counting it as that phase, or changed its variant. It ended 0.31 Å rms from the pure polar phase, with 6 atoms over 0.7 Å from its sites, and 44% of the way to the tetragonal phase.", "barrier_to_the_tetragonal_phase_meV_per_formula_unit": {"r²SCAN+rVV10": 42.6, "HSE06": 40.5}, "r²SCAN+rVV10": {"tetragonal_minimum": "yes", "anions'_mean_travel_against_the_cations_A": 0.229, "effective_charge_of_an_anion_over_that_travel_e": -1.93, "images": {"charge_switched_uC_per_cm2": [0.0, 5.8, 12.2, 19.0, 25.8, 32.0, 40.8], "energy_meV_per_formula_unit": [0.0, 6.3, 20.0, 32.7, 40.3, 42.4, 40.3], "largest_force_left_eV_per_A": 0.04}}, "top": {"r²SCAN+rVV10": {"a_b_c_A": [5.236, 5.094, 5.097], "angles_deg": [90.5, 91.5, 91.0], "volume_per_cation_site_A3": 33.97, "by_element": {"Ba": {"coordination": 7.4, "bond_A": 2.591, "bader_charge_e": 1.53}, "Hf": {"coordination": 6.3, "bond_A": 2.122, "bader_charge_e": 2.73}, "Zr": {"coordination": 6.4, "bond_A": 2.144, "bader_charge_e": 2.69}, "O": {"coordination": 3.2, "bond_A": 2.136, "bader_charge_e": -1.36}}, "mean_anion_shifts_from_fluorite_A": {"tetragonal_along_a": 0.29, "polar_along_c": 0.096, "antipolar_along_c": 0.073}, "mean_stress_in_the_plane_GPa": 0.8}, "gap_eV": {"r²SCAN+rVV10": 4.52, "HSE06": 5.67}}}, "with the layers changing roles": {"motion": "The spacer layers turn polar as the polar ones turn into spacers. Halfway is the Pbcn structure, or the tetragonal one where the antipolar shift vanishes.", "barrier_meV_per_formula_unit": {"r²SCAN+rVV10": 80.0, "r²SCAN": 60.9, "HSE06": 57.1}, "HSE06_along_the_band": {"about": "The r²SCAN+rVV10 top is image 6, where the start is 0. HSE06 was run on each inner image whose r²SCAN+rVV10 energy over the start is positive and exceeds 80% of HSE06's at that top, and its highest counts as its top. Its own path wasn't relaxed.", "energy_by_image_meV_per_formula_unit": {"3": 33.7, "4": 40.7, "5": 44.5, "6": 47.0, "7": 53.5, "8": 54.0, "9": 57.1, "10": 40.6}}, "another_way": "In r²SCAN+rVV10 this band keeps an antipolar shift halfway, as the Pbcn structure does. A second band to the same state, begun by the tetragonal structure, has a barrier of 62.5 meV per formula unit. So this route's other values aren't for the lowest way to that state. It's also under the other routes' barriers to reversal.", "polarisation_uC_per_cm2": {"r²SCAN+rVV10": 47.3, "r²SCAN": 45.1, "PBEsol": 47.8, "LDA": 50.4}, "steepest_slope_as_a_field_there_and_back_MV_per_cm": {"r²SCAN+rVV10": [13.2, 10.7]}, "reversed_state's_energy_meV_per_formula_unit": {"r²SCAN+rVV10": 23.2, "r²SCAN": 20.7, "PBEsol": 21.4, "LDA": 24.1}, "no_field": "In r²SCAN, PBEsol and LDA the band takes another way, or is too irregular for one.", "antipolar_shift_near_halfway_A": {"r²SCAN+rVV10": 0.24, "r²SCAN": 0.28, "PBEsol": 0.04, "LDA": 0.02}, "r²SCAN+rVV10": {"polarisation_normal_to_the_film_uC_per_cm2": 27.2, "anions'_mean_travel_against_the_cations_A": 0.525, "effective_charge_of_an_anion_over_that_travel_e": -1.95, "images": {"charge_switched_uC_per_cm2": [0.0, 8.1, 16.6, 25.4, 33.7, 41.2, 48.3, 50.3, 48.3, 64.5, 77.8, 87.3, 94.5], "energy_meV_per_formula_unit": [0.0, 11.0, 34.6, 54.2, 67.4, 75.6, 80.1, 79.9, 78.4, 73.9, 51.8, 30.9, 23.2], "largest_force_left_eV_per_A": 0.05}}, "top": {"r²SCAN+rVV10": {"a_b_c_A": [5.475, 5.039, 5.175], "angles_deg": [90.2, 88.0, 88.9], "volume_per_cation_site_A3": 35.66, "by_element": {"Ba": {"coordination": 6.5, "bond_A": 2.596, "bader_charge_e": 1.55}, "Hf": {"coordination": 5.8, "bond_A": 2.086, "bader_charge_e": 2.73}, "Zr": {"coordination": 5.8, "bond_A": 2.109, "bader_charge_e": 2.69}, "O": {"coordination": 2.9, "bond_A": 2.1, "bader_charge_e": -1.36}}, "mean_anion_shifts_from_fluorite_A": {"tetragonal_along_a": 0.442, "polar_along_c": 0.017, "antipolar_along_c": 0.272}, "mean_stress_in_the_plane_GPa": 1.0}, "gap_eV": {"r²SCAN+rVV10": 4.4, "HSE06": 5.47}}}, "across the cation planes": {"motion": "The threefold oxygens go on through a plane of cations, by the Pbcm structure. That moves charge the opposite way to the other two routes.", "barrier_meV_per_formula_unit": {"r²SCAN+rVV10": 149.0, "r²SCAN": 159.5, "PBEsol": 150.0, "LDA": 150.1, "HSE06": 176.1}, "polarisation_uC_per_cm2": {"r²SCAN+rVV10": 65.6, "r²SCAN": 67.2, "PBEsol": 65.6, "LDA": 65.2}, "steepest_slope_as_a_field_there_and_back_MV_per_cm": {"r²SCAN+rVV10": [16.7, 15.7], "r²SCAN": [17.4, 16.2], "PBEsol": [17.6, 16.3], "LDA": [18.3, 17.0]}, "reversed_state's_energy_meV_per_formula_unit": {"r²SCAN+rVV10": 2.4, "r²SCAN": 2.1, "PBEsol": 1.9, "LDA": 2.2}, "r²SCAN+rVV10": {"polarisation_normal_to_the_film_uC_per_cm2": 37.8, "anions'_mean_travel_against_the_cations_A": 0.697, "effective_charge_of_an_anion_over_that_travel_e": -2.04, "images": {"charge_switched_uC_per_cm2": [0.0, 7.5, 17.9, 31.2, 47.3, 65.7, 83.3, 99.3, 113.0, 123.6, 131.2], "energy_meV_per_formula_unit": [0.0, 8.2, 38.2, 85.0, 129.2, 148.5, 130.2, 86.4, 40.6, 11.2, 2.4], "largest_force_left_eV_per_A": 0.05}}, "top": {"r²SCAN+rVV10": {"a_b_c_A": [5.332, 5.004, 5.047], "angles_deg": [92.1, 90.9, 90.9], "volume_per_cation_site_A3": 33.63, "by_element": {"Ba": {"coordination": 7.1, "bond_A": 2.629, "bader_charge_e": 1.53}, "Hf": {"coordination": 6.1, "bond_A": 2.118, "bader_charge_e": 2.71}, "Zr": {"coordination": 6.0, "bond_A": 2.128, "bader_charge_e": 2.67}, "O": {"coordination": 3.0, "bond_A": 2.113, "bader_charge_e": -1.35}}, "mean_anion_shifts_from_fluorite_A": {"tetragonal_along_a": 0.358, "polar_along_c": 0.623, "antipolar_along_c": 0.62}, "mean_stress_in_the_plane_GPa": 4.1}, "gap_eV": {"r²SCAN+rVV10": 4.07, "HSE06": 5.11}}}}, "easiest_uniform_route": {"r²SCAN+rVV10": "with the layers changing roles", "r²SCAN": "with the layers changing roles", "HSE06": "with the layers changing roles", "note": "r²SCAN+rVV10 counts the second band with the layers changing roles. The other methods have only the first bands."}, "lowest_free_path_found": {"search": "PET-MAD relaxed 8 paths, towards 2 reversed states. The one that was kept, by its r²SCAN+rVV10 top, began as the route with the layers changing roles, taken as a moving front. It has 1 high summit in PET-MAD, of which r²SCAN+rVV10 refined 1. No path began from the second, lower band with the layers changing roles, which might have led to a lower one.", "barrier_meV_per_formula_unit": {"r²SCAN+rVV10": 40.9, "HSE06": 40.1}, "r²SCAN+rVV10": {"barrier_eV_per_cell": 1.31, "barrier_over_the_lowest_uniform_one": 0.65, "rows_of_oxygen_at_the_top": {"under a fifth of the way": 7, "on their way": 3, "over four fifths of the way": 6}}, "top": {"r²SCAN+rVV10": {"a_b_c_A": [5.216, 5.095, 5.096], "angles_deg": [90.5, 91.7, 91.2], "volume_per_cation_site_A3": 33.83, "by_element": {"Ba": {"coordination": 7.5, "bond_A": 2.59, "bader_charge_e": 1.53}, "Hf": {"coordination": 6.4, "bond_A": 2.131, "bader_charge_e": 2.73}, "Zr": {"coordination": 6.5, "bond_A": 2.149, "bader_charge_e": 2.69}, "O": {"coordination": 3.3, "bond_A": 2.144, "bader_charge_e": -1.36}}, "mean_anion_shifts_from_fluorite_A": {"tetragonal_along_a": 0.27, "polar_along_c": 0.034, "antipolar_along_c": 0.021}, "mean_stress_in_the_plane_GPa": 0.8}, "gap_eV": {"r²SCAN+rVV10": 4.54, "HSE06": 5.69}}}, "changes": {"from": "Hf0.5Zr0.5O2 with Ba on 3.12% of the cation sites and compensating vacancies on 1.56% of the O sites, as a (111) film at 0% biaxial strain", "the barrier to uniform reversal with the layers changing roles, in meV per formula unit": "Not compared, as the two cases' bands pass by different structures halfway.", "the barrier to uniform reversal across the cation planes, in meV per formula unit": {"r²SCAN+rVV10": 5.5, "r²SCAN": 5.2, "PBEsol": 5.1, "LDA": 6.7, "HSE06": 6.0, "methods_agree_on_the_sign": "yes"}, "the barrier on the lowest free path found, in meV per formula unit": {"methods_agree_on_the_sign": "yes among these, but there is no value in r²SCAN, PBEsol and LDA", "note": "The two paths lead to different reversed states, by different routes, which the methods can rank differently."}, "the polarisation that reverses across the cation planes, in μC/cm²": {"r²SCAN+rVV10": 1.7, "r²SCAN": 1.7, "PBEsol": 1.5, "LDA": 1.4, "methods_agree_on_the_sign": "yes"}}, "r²SCAN+rVV10_structure_at_the_top_with_the_layers_changing_roles": {"cell_A": [[10.95, -0.113, 0.062], [0.3, 10.073, 0.062], [0.3, -0.113, 10.345]], "fractional_positions": {"Ba": "0.9868 0.9698 0.9868", "Hf": "0.0306 0.0011 0.5227; 0.9766 0.2580 0.7680; 0.0252 0.4875 0.5120; 0.9765 0.7530 0.2717; 0.2801 0.2556 0.5156; 0.2764 0.7614 0.5235; 0.4764 0.2380 0.2558; 0.4804 0.2513 0.7683; 0.5206 0.4927 0.0225; 0.5194 0.4881 0.5246; 0.4795 0.7406 0.2635; 0.7281 0.0139 0.7663; 0.7639 0.2636 0.0298; 0.7772 0.2558 0.5256; 0.7522 0.7463 0.0401", "Zr": "0.9800 0.2400 0.2537; 0.0181 0.5025 0.0256; 0.9953 0.7289 0.7366; 0.2231 0.0057 0.2563; 0.2390 0.0177 0.7605; 0.2604 0.2544 0.0219; 0.2324 0.5107 0.2611; 0.2330 0.5083 0.7671; 0.2729 0.7569 0.0211; 0.5203 0.9926 0.0218; 0.5220 0.9941 0.5216; 0.4873 0.7389 0.7580; 0.7304 0.0170 0.2616; 0.7299 0.5046 0.2805; 0.7359 0.5159 0.7718; 0.7676 0.7674 0.5317", "O": "0.1463 0.1343 0.1259; 0.0721 0.1104 0.3633; 0.1736 0.1174 0.5987; 0.0943 0.1352 0.8449; 0.0887 0.3862 0.1686; 0.1783 0.3918 0.4209; 0.0903 0.3864 0.6686; 0.1714 0.3963 0.9189; 0.1629 0.6186 0.1144; 0.0741 0.6137 0.3664; 0.1521 0.6337 0.6256; 0.0807 0.6276 0.8746; 0.1006 0.8663 0.1798; 0.1811 0.8945 0.4250; 0.0963 0.8868 0.6741; 0.1973 0.8901 0.9086; 0.4003 0.1243 0.1146; 0.3274 0.1377 0.3615; 0.4154 0.1346 0.6207; 0.3347 0.1437 0.8687; 0.3386 0.3653 0.1693; 0.4293 0.3586 0.4174; 0.3436 0.3733 0.6670; 0.4211 0.3683 0.9207; 0.4063 0.6217 0.1245; 0.3237 0.6440 0.3675; 0.4050 0.6257 0.6179; 0.3359 0.6365 0.8662; 0.3494 0.8715 0.1660; 0.4312 0.8567 0.4215; 0.3558 0.8758 0.6636; 0.4420 0.8544 0.9180; 0.6450 0.1272 0.1198; 0.5727 0.1096 0.3643; 0.6646 0.1240 0.6144; 0.5771 0.1102 0.8636; 0.5929 0.3731 0.1634; 0.6737 0.3875 0.4279; 0.5909 0.3856 0.6752; 0.6714 0.3931 0.9169; 0.6511 0.6137 0.1303; 0.5712 0.6078 0.3718; 0.6538 0.6275 0.6271; 0.5881 0.6245 0.8813; 0.5964 0.8683 0.1612; 0.6796 0.8948 0.4194; 0.6049 0.8795 0.6675; 0.7043 0.9041 0.9310; 0.8829 0.1364 0.1265; 0.8252 0.1432 0.3673; 0.9193 0.1396 0.6140; 0.8276 0.1483 0.8634; 0.8410 0.3834 0.1652; 0.9228 0.3651 0.4152; 0.8387 0.3771 0.6695; 0.9168 0.3750 0.9212; 0.9075 0.6425 0.1183; 0.8193 0.6474 0.3718; 0.9058 0.6217 0.6123; 0.8356 0.6623 0.8709; 0.8351 0.8679 0.1727; 0.9276 0.8638 0.4326; 0.8514 0.8729 0.6863"}}, "notes_on_the_results": {"doubts": ["In PBEsol the band with the layers changing roles settled on another way than in r²SCAN+rVV10, so its top (58.6 meV per formula unit) isn't counted as this route's barrier.", "In LDA the band with the layers changing roles settled on another way than in r²SCAN+rVV10, so its top (58.3 meV per formula unit) isn't counted as this route's barrier.", "In r²SCAN+rVV10 and r²SCAN the band with the layers changing roles turns sharply at its highest image, which thus wasn't climbing when the band ended. So that barrier is only that image's height, and may be no saddle's.", "r²SCAN+rVV10 found no saddle near the free path's top, which was only relaxed across PET-MAD's path, and wasn't relaxed in other functionals.", "The free path's top lies at 2.01 eV a cell in PET-MAD and 1.30 in r²SCAN+rVV10, where an atom has moved 0.59 Å from the path. So the search is a poor guide here, and it wasn't tested that this saddle still joins the two states."]}, "run_times": ["tighter r²SCAN+rVV10 relaxations of the phases in our DFT code, 6 runs (95 atoms): 56 to 114 s each on 8 vCPUs (AMD EPYC 9755, Intel Xeon).", "one route's r²SCAN+rVV10 relaxations and elastic bands in our DFT code, with starts and steps from PET-MAD, 4 runs (95 atoms): 716 to 986 s each on 8 vCPUs (AMD EPYC 9755).", "a search for paths with PET-MAD, and its r²SCAN+rVV10 saddles in our DFT code, 2 runs (95 atoms): 758 to 1,012 s each on 16 vCPUs (Intel Xeon 6975P-C, Intel Xeon Platinum 8488C).", "r²SCAN+rVV10 single points in our DFT code, with a search for lower electronic states and Bader charges (95 atoms): 2,070 s on 8 vCPUs (AMD EPYC 9755).", "the phases, bands and saddle relaxed again in r²SCAN, in our DFT code, with steps from PET-MAD (95 atoms): 1,567 s on 8 vCPUs (AMD EPYC 9755).", "tighter r²SCAN relaxations of the phases in our DFT code (95 atoms): 338 s on 8 vCPUs (AMD EPYC 9755).", "r²SCAN single points in our DFT code, with a search for lower electronic states (95 atoms): 635 s on 8 vCPUs (AMD EPYC 9755).", "the phases, bands and saddle relaxed again in PBEsol, in our DFT code, with steps from PET-MAD (95 atoms): 2,232 s on 8 vCPUs (AMD EPYC 9755).", "tighter PBEsol relaxations of the phases in our DFT code (95 atoms): 284 s on 8 vCPUs (AMD EPYC 9755).", "PBEsol single points in our DFT code, with a search for lower electronic states (95 atoms): 174 s on 8 vCPUs (AMD EPYC 9755).", "the phases, bands and saddle relaxed again in LDA, in our DFT code, with steps from PET-MAD (95 atoms): 3,572 s on 8 vCPUs (AMD EPYC 9755).", "tighter LDA relaxations of the phases in our DFT code (95 atoms): 178 s on 8 vCPUs (AMD EPYC 9755).", "LDA single points in our DFT code, with a search for lower electronic states (95 atoms): 159 s on 8 vCPUs (AMD EPYC 9755).", "HSE06 single points in our DFT code, with a search for lower electronic states, 3 runs (95 atoms): 14 to 74 s each on one H100.", "r²SCAN+rVV10 single points in our DFT code, with a search for lower electronic states and Berry phases (95 atoms): 1,730 s on 8 vCPUs (AMD EPYC 9755).", "r²SCAN single points in our DFT code, with a search for lower electronic states and Berry phases (95 atoms): 1,488 s on 8 vCPUs (AMD EPYC 9755).", "PBEsol single points in our DFT code, with a search for lower electronic states and Berry phases (95 atoms): 387 s on 8 vCPUs (AMD EPYC 9755).", "LDA single points in our DFT code, with a search for lower electronic states and Berry phases (95 atoms): 394 s on 8 vCPUs (AMD EPYC 9755).", "r²SCAN+rVV10 single points in our DFT code, with a search for lower electronic states (95 atoms): 199 s on 8 vCPUs (AMD EPYC 9755)."]}